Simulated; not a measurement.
{"formula": "YCo2GeN", "space_group": "Cmcm", "property": "orbital make-up of the electronic states", "method": {"name": "r²SCAN, with Löwdin's projections of the states", "program": "our DFT code", "known_error": "In our tests on 61 crystals, our DFT code and VASP agreed within 0.05 eV on a centre and 1 point on a share nine times in ten, but another choice of orbitals often changes a share by 10 to 60% of itself, and typically moves a centre by 0.1 eV, or by 0.3 for an early metal's d and 0.7 for a metal's p."}, "notes": ["Our DFT code projects the states on free atoms' orbitals, made orthogonal by Löwdin's method, and our own script averages over energy, so counts and shares are approximate.", "A shell's centre is the mean energy of the middle 80% of its filled states, over all its element's atoms, and its marks are the means around their 10% and 90% points. Its count includes its share of the bonds, so a formally empty shell has one too.", "What a shell has below the lowest energy that is counted, as in the 2s bands of N, O and F, is left out, so its count can be short.", "Energies are from the Fermi level, and states are counted down to −12 eV, or −17 for Ge 4s. A shell may have gaps between its marks, so its centre is a mean and needn't be a level. Weight in a distant band can pull a mark far out, and the centre too.", "Densities of states are of both spins, and are converged to about 5%, except beside narrow peaks and in dips. Those at the Fermi level are averaged over about 0.1 eV, so beside a steep edge they take in its tail.", "The rest of the states lies in shells that aren't named, such as most elements' outer s, or in no orbital, as between the atoms. Most metals' empty p shells aren't projected on, so their neighbours' counts and shares take in part of that weight.", "The d shell of Y is wide enough to take in part of the neighbours' states, so its weight in the filled states and at the Fermi level can be too high.", "The remaining notes are on the crystal's structure and ground state.", "r²SCAN can give a metal moments that are too large, or that the real one lacks, and can choose the wrong order.", "r²SCAN puts the magnetic metals Cr, Fe and Co too low in energy beside many of their compounds, so this crystal's energy above the hull may be too high."], "caution": "The crystal's structure or ground state is in some doubt; see the notes after the results.", "structure": {"cell": {"a": 3.544, "b": 10.973, "c": 6.841}, "sites": [["Y", "4c", 0, 0.4599, 0.25], ["Co", "8f", 0, 0.162, 0.0522], ["Ge", "4c", 0, 0.7332, 0.25], ["N", "4a", 0, 0, 0]], "relaxed_in": "r²SCAN", "starting_structure": "a calculated one from the Alexandria database"}, "values": {"filled_shells": {"Y 4d": {"electrons_per_atom": 1.9, "centre_eV": -3.24, "lower_mark_eV": -7.4, "upper_mark_eV": -0.6}, "Co 3d": {"electrons_per_atom": 7.8, "centre_eV": -2.13, "lower_mark_eV": -4.7, "upper_mark_eV": -0.6}, "Ge 4s": {"electrons_per_atom": 1.4, "centre_eV": -9.73, "lower_mark_eV": -10.8, "upper_mark_eV": -6.2}, "Ge 4p": {"electrons_per_atom": 3.1, "centre_eV": -3.89, "lower_mark_eV": -5.8, "upper_mark_eV": -1.7}, "N 2p": {"electrons_per_atom": 4.2, "centre_eV": -4.86, "lower_mark_eV": -6.2, "upper_mark_eV": -1.9}}, "states_at_the_fermi_level_per_eV_per_atom": 0.47, "mean_states_per_eV_per_atom_in_ranges_from_the_fermi_level": {"−1.5 to 0 eV": 0.98, "−0.3 to 0 eV": 0.56, "0 to 0.3 eV": 0.47, "0 to 1.5 eV": 0.5}, "shares_at_the_fermi_level_percent": {"Co 3d": 69, "Y 4d": 9, "N 2p": 9, "Ge 4p": 7, "Ge 4s": 1, "the rest": 5}, "states_at_the_fermi_level_per_eV_per_atom_of_its_element": {"Y 4d": 0.22, "Co 3d": 0.81, "Ge 4s": 0.026, "Ge 4p": 0.17, "N 2p": 0.2}}, "ground_state": {"method": "r²SCAN", "program": "our DFT code", "energy_above_hull_meV_per_atom": 121, "magnetic_order": "antiferromagnetic", "kind_of_order_is_decided_in_this_method": false}, "notes_on_the_results": {"notes": ["Within 1.5 eV of the Fermi level the density of states, per eV and atom and averaged over about 0.1 eV, is highest (1.31) at −1.20 eV. Within 1.5 eV of the Fermi level it is lowest (0.36) at +1.45 eV.", "The remaining notes are on the crystal's structure and ground state.", "The magnetic order is undecided, since the lowest states are too close to rank with confidence."]}, "run_times": {"this_property": ["Our DFT code, r²SCAN single point with density of states (20 atoms, 363 k-points, 1,805-point k-mesh for the density of states, spin-polarised): 11 min on 16 vCPUs (Intel Xeon)."]}}